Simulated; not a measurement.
{"fragment": "CCCHCHCC", "formula": "C6H2", "face": "C54-TiSi₂(131)", "about": "Part of a network of reactions for the thermal atomic layer deposition of TiSi2 on itself. The slab was cut from the crystal at rev-vdW-DF2's lattice (a = 4.805, b = 8.267, c = 8.541 Å), and is 7.5 Å thick, with its lowest 50% of atoms held and Si and Ti outermost. In rev-vdW-DF2 its surface energy is 10% above that of the lowest face that was tried, (111), at chemical potentials midway between those of the film's equilibria with its two neighbouring solids. In rev-vdW-DF2's tests of this slab with Cl, CO and an adatom, a finer k-mesh than the energies' moved an energy of adsorption by up to 0.01 eV (0.8%), a wider cell (where the site was the same) by 0.008 eV (0.5%), and more held layers by 0.01 eV (0.7%), where the percentages are of those energies' mean size. By rev-vdW-DF2's static energies this ending would take up more Si even at the film's Si-poor limit, so a lone fragment here binds to a face that would probably be partly covered. The film is taken to be this form of the crystal, though it may grow in another, or be amorphous.", "method": "Plane-wave PAW DFT. rev-vdW-DF2 made the structures and vibrations, from starts that learned potentials proposed, and r²SCAN+rVV10, optB88-vdW and RPBE are single points on those structures. optB88-vdW is close kin to rev-vdW-DF2, so their agreement shows little, and RPBE has no dispersion, so it binds large fragments too weakly. A star marks what is adsorbed. Each fragment is alone in its cell on a clean face, where a film that grows is crowded and rough. Energies are electronic, with no zero-point energy unless they say so. The slab is Ti24Si48, with its lowest 36 atoms held, in a cell of 1.11 nm² by 25 Å, with a dipole correction. Its k-mesh is 2×2 shifted for structures and 3×3 shifted for energies, which are extrapolated from a Gaussian smearing of 0.2 eV. Each energy had a search for lower electronic states. rev-vdW-DF2's also tested for a magnet, and the other methods have spin only where it found one. Free molecules and solids were relaxed in rev-vdW-DF2 too, in cells and meshes of their own, and each method has one cutoff for them and the slab. Atoms count as bonded within 1.22 times the sum of their covalent radii plus 0.1 Å, and hollows of different stacking aren't told apart. Wavenumbers are with the slab held still, so by the reduced mass the stretch of a bond to one of its atoms is too low, by up to about half where that atom is much the lighter.", "search": "The learned potential PET-MAD relaxed 112 starts, which were made by docking it at random sites. It then tried 96 changes to the lowest. Another learned potential relaxed 144 more starts. DFT relaxed 2 of the proposed structures.", "known_errors": ["Against 9 binding energies of H, O and small molecules on Ru, Rh and Ir, derived from measurements, the mean absolute error was 0.33 eV (29% of the mean size) in rev-vdW-DF2, 0.49 (43%) in r²SCAN+rVV10, 0.33 (29%) in optB88-vdW and 0.29 (25%) in RPBE. In rev-vdW-DF2, all of them were too strong. RPBE's error is mostly that of NH₃ and two alkanes, which it binds too weakly or not at all. In rev-vdW-DF2, 7 differences between them of over 0.2 eV (0.61 on average) were 25% off, and 100% had the right sign. So rev-vdW-DF2 missed our pass mark (0.2 eV and 25%, with differences under 50% off and 85% right in sign). Trends between faces are barely tested. No measured case had a halogen, a precursor or a large ligand, or was on Mo or a compound.", "A random 75 early fragments were searched again, about three times as hard and from another seed. In rev-vdW-DF2 that found a state over 0.1 eV lower (3% of a mean formation energy) in 6 of them, by at most 0.8 eV. The larger ones among them had had about 50 to 65 starts on PET-MAD, where later ones have 112."], "first_starts_that_became_something_else_on_PET-MAD": {"cyclo[C(C)CCCHCH]*": 2, "cyclo[CCCCCHCH]*": 2}, "formation_energy_eV": {"reaction": "6 CH4(g) → CCCHCHCC* + 11 H2(g)", "rev-vdW-DF2": 7.04, "r²SCAN+rVV10": 8.06, "optB88-vdW": 7.1, "RPBE": 9.04, "range": "2.00 eV, 26% of their mean size (1.02 eV without RPBE)", "signs": "agree"}, "in_rev-vdW-DF2": {"bonded": "C to 2 Si and 1 Ti (×2); C to 1 Si and 1 Ti (×2); C to 1 Ti (×2)", "bonds_to_the_slab_Å": {"C1–Si(s)": [2.02, 2.11], "C1–Ti(s)": [2.05], "C2–Si(s)": [1.97], "C2–Ti(s)": [2.28], "C3–Ti(s)": [2.32], "C5–Ti(s)": [2.29], "C7–Si(s)": [1.89], "C7–Ti(s)": [2.37], "C8–Ti(s)": [2.01], "C8–Si(s)": [2.06, 2.12]}, "own_bonds_Å": {"C1–C2": 1.47, "C2–C3": 1.42, "C3–H4": 1.1, "C3–C5": 1.44, "C5–H6": 1.09, "C5–C7": 1.44, "C7–C8": 1.47}, "bader_charge_e": -4.17, "bader_charges_e": {"C1": -1.27, "C2": -0.76, "C3": -0.1, "H4": 0.05, "C5": -0.14, "H6": 0.05, "C7": -0.81, "C8": -1.21}, "work_function_eV": {"clean": 4.38, "with_it": 4.56}, "d_band_centre_of_the_bonded_atoms_when_clean_eV": 0.95, "largest_move_of_a_slab_atom_Å": 0.2, "wavenumbers_cm-1": "220 275 318 345 356 396 420 422 466 492 558 602 744 795 892 903 1018 1098 1196 1240 1345 1370 3023 3043", "poses_and_their_eV_above_it_on_the_structures_mesh": [["C to 2 Si and 1 Ti (×2); C to 1 Si and 1 Ti (×2); C to 1 Ti (×2)", 0.0], ["C to 2 Si and 1 Ti; C to 1 Si and 1 Ti; C to 1 Ti (×3); C to 1 Si and 2 Ti", 0.78]], "structure_Å": "C1 0.00 0.00 0.84; C2 -1.27 -0.74 1.00; C3 -1.61 -1.71 1.98; H4 -0.86 -1.88 2.76; C5 -2.66 -2.70 1.96; H6 -2.53 -3.50 2.70; C7 -3.75 -2.86 1.03; C8 -4.51 -4.08 0.76; Si(s) 0.44 -1.39 -0.69; Si(s) -0.58 1.71 -0.06; Ti(s) 1.80 0.56 0.02; Si(s) -2.40 -0.19 -0.51; Ti(s) -1.69 -2.69 -0.12; Si(s) -4.39 -1.49 -0.09; Si(s) -3.17 -4.69 -0.69; Si(s) -6.03 -3.47 -0.59; Ti(s) -5.31 -5.77 0.02"}, "run_times": ["a search for a fragment's poses with the learned potential PET-MAD (80 atoms): 618 s on 16 vCPUs (AMD EPYC).", "relaxations with a learned potential, and not DFT (80 atoms): 29 s on one shared H100.", "rev-vdW-DF2 relaxation of a slab, 3 runs (72 to 80 atoms): 31 to 88 s each on 16 vCPUs (AMD EPYC, Intel Xeon).", "rev-vdW-DF2 single point on a slab, with a search for lower electronic states, 3 runs (72 to 80 atoms): 14 to 344 s each on 16 vCPUs (AMD EPYC).", "r²SCAN+rVV10 single point on a slab, with a search for lower electronic states, 2 runs (72 to 80 atoms): 104 to 118 s each on 16 vCPUs (AMD EPYC).", "optB88-vdW single point on a slab, with a search for lower electronic states, 2 runs (72 to 80 atoms): 31 to 50 s each on 16 vCPUs (AMD EPYC, Intel Xeon).", "RPBE single point on a slab, with a search for lower electronic states, 2 runs (72 to 80 atoms): 40 to 45 s each on 16 vCPUs (Intel Xeon).", "rev-vdW-DF2 force constants of an adsorbate by finite differences in the DFT code, 2 runs (80 atoms): 552 to 804 s each on 16 vCPUs (Intel Xeon)."]}